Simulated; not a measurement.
{"formula": "Cu2F3", "space_group": "C2/c", "property": "band gap", "method": {"name": "HSE06, without phonons or spin–orbit coupling", "program": "dft", "known_error": "In our tests HSE06 and r²SCAN disagreed on which magnets are half-metals, as on Co₂MnSi and Co₂FeSi, and we have no test of one spin's gap against measurement."}, "notes": ["HSE06 exaggerates a metal's splitting of the spins, and can make a half-metal of one that really has no such gap, or no moments.", "The calculation keeps the crystal's symmetry, so it could miss a gap that needs orbitals or charges to order, or atoms to pair.", "The remaining notes are on the crystal's structure and ground state.", "Without a U, r²SCAN can turn an insulating oxide or halide with moments into a metal.", "r²SCAN can give a metal moments that are too large, or that the real one lacks, and can choose the wrong order."], "caution": "The crystal's structure or ground state is in some doubt; see the notes after the results.", "values": {"band_gap_eV": 0.0, "gap_of_one_spin_eV": 3.72, "sizes_of_the_largest_moments_within_atomic_spheres_μB": {"Cu": 0.43}}, "structure": {"cell": {"a": 9.674, "b": 4.967, "c": 5.538, "beta": 117}, "sites": [["Cu", "8f", 0.1068, 0.2504, 0.0663], ["F", "4e", 0, 0.0328, 0.25], ["F", "8f", 0.1699, 0.4584, 0.83]], "relaxed_in": "r²SCAN", "starting_structure": "a calculated one from the Alexandria database"}, "ground_state": {"method": "r²SCAN", "program": "dft", "energy_above_hull_meV_per_atom": 112, "band_gap_eV": 0.0, "magnetic_order": "ferromagnetic", "kind_of_order_is_decided_in_this_method": false}, "notes_on_the_results": {"notes": ["The bands touch, cross or nearly do, so any gap is under 0.05 eV.", "The band edges aren't followed once the gap has closed, so how far the bands overlap or have crossed is unknown.", "It is a half-metal in HSE06: the majority spin has a gap of 3.72 eV, with the Fermi level about 2.5 eV above the gap's lower edge.", "In r²SCAN it is a half-metal too.", "The remaining notes are on the crystal's structure and ground state.", "The crystal's relaxation began in space group R-3c with 10 atoms in the primitive cell, and didn't keep that symmetry.", "The magnetic order is undecided, since the lowest states are too close to rank with confidence."]}, "run_times": {"this_property": ["HSE06 single point with band energies, 2 runs (10 atoms, 135 k-points, bands at 16 k-points, spin-polarised): 55 to 56 s each on 16 vCPUs (AMD EPYC).", "PBEsol+U single point, 2 runs (10 atoms, 3×3×3 k-mesh, spin-polarised): 6 to 7 s each on 4 vCPUs (AMD EPYC).", "PBEsol+U search for the lowest filling of the orbitals (10 atoms, 3×3×3 k-mesh, spin-polarised, light settings): 34 s on 4 vCPUs (AMD EPYC).", "Together these used 33 vCPU-minutes."]}}